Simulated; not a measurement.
{"formula": "LaSi3", "space_group": "P6_3/mmc", "property": "electric field gradients and quadrupole couplings", "method": {"name": "r²SCAN", "program": "dft", "known_error": "In our tests on 74 crystals, 83 quadrupole couplings of various elements lay typically 10% from the measured ones, and within 25% four times in five, though small ones can be far off."}, "notes": ["The gradients are for atoms at rest. Vzz is the tensor's principal value of largest size. A coupling is the size of eQVzz/h, for the isotope's tabulated quadrupole moment Q (Stone, IAEA, INDC(NDS)-0833, 2021)."], "caution": "Some of these results are doubtful; see the notes after them.", "values": {"sites": {"La": {"Vzz_1e21_V_per_m2": 3.83, "asymmetry": 0.0, "Vzz_axis": "along c", "isotope": "139La", "quadrupole_coupling_size_MHz": 19.1, "highest_NQR_line_MHz": 4.09}, "Si": {"Vzz_1e21_V_per_m2": 2.69, "asymmetry": 0.3}}}, "structure": {"cell": {"a": 6.343, "c": 4.554}, "sites": [["La", "2c", "1/3", "2/3", 0.25], ["Si", "6h", 0.8693, 0.7386, 0.25]], "relaxed_in": "r²SCAN", "starting_structure": "a calculated one from the Alexandria database"}, "ground_state": {"method": "r²SCAN", "program": "dft", "energy_above_hull_meV_per_atom": 143, "magnetic_order": "none"}, "notes_on_the_results": {"notes": ["At Si, a coarser mesh of k-points may change the gradient by up to a quarter, or by 0.04 × 10²¹ V/m² where it is small."]}, "run_times": {"this_property": ["r²SCAN single point with electric field gradients (8 atoms, 3,042 k-points): 10 s on 16 vCPUs (Intel Xeon).", "r²SCAN single point with electric field gradients (8 atoms, 1,400 k-points): 8 s on 4 vCPUs (AMD EPYC).", "Together these used 3.2 vCPU-minutes."]}}